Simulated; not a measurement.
{"formula": "La2Ti2O7", "space_group": "Cmc2_1", "property": "large polarons", "method": {"name": "r²SCAN, by Fröhlich's model and Feynman's solution of it, from the band masses, the Born charges and the vibrations at Γ", "program": "dft", "known_error": "In our tests on six simple semiconductors and halides, the electrons' coupling lay within 20% of the value that follows from measurements in five (listed by Devreese, arXiv:cond-mat/0004497) and was half of it in CuCl (whose measured phonon we took from memory), and holes, edges of d or f bands and compounds of Pb, Bi or Po weren't tested."}, "notes": ["Masses are in electron masses, at the polar phonons' energy from each band edge, and α is the Fröhlich coupling. The model leaves out short-range forces, which can trap a carrier whatever its α.", "Here k is in the reciprocal vectors of the cell that is given.", "The remaining notes are on the crystal's structure and ground state.", "A real form can lie above another if it is made at high pressure or temperature. DFT can also misrank two forms, as r²SCAN puts rutile above anatase, and hcp Co above bcc.", "In a wide-gap oxide of Ti, V, Nb, Ta, Mo or W, the gap in r²SCAN is typically 0 to 15% below the measured edge of absorption, by our tests."], "caution": "The crystal's structure or ground state is in some doubt; see the notes after the results.", "structure": {"cell": {"a": 3.907, "b": 25.595, "c": 5.585}, "sites": [["La", "4a", 0, 0.0524, 0], ["La", "4a", 0, 0.2021, 0.4172], ["Ti", "4a", 0, 0.337, 0.4585], ["Ti", "4a", 0, 0.4391, 0.9979], ["O", "4a", 0, 0.0497, 0.5286], ["O", "4a", 0, 0.1535, 1.0008], ["O", "4a", 0, 0.2805, 0.6737], ["O", "4a", 0, 0.2977, 0.1939], ["O", "4a", 0, 0.3829, 0.8103], ["O", "4a", 0, 0.4078, 0.3178], ["O", "4a", 0, 0.4889, 0.7387]], "relaxed_in": "r²SCAN", "starting_structure": "a measured one from the Crystallography Open Database"}, "values": {"electron_frohlich_coupling": 3.94, "electron_polaron_binding_meV": 268, "electron_polaron_mass_m_e": 6.0, "hole_frohlich_coupling": null, "hole_polaron_binding_meV": null, "hole_polaron_mass_m_e": null, "mean_longitudinal_polar_phonon_meV": 66}, "ground_state": {"method": "r²SCAN", "program": "dft", "energy_above_hull_meV_per_atom": 6, "magnetic_order": "none"}, "notes_on_the_results": {"notes": ["ε∞ is 5.15 and ε₀ is 58.3, and 1/ε∞ − 1/ε₀, as a mean over directions, is 0.177. The longitudinal polar modes that screen most lie between 29 and 101 meV. One mean stands for them only roughly.", "Electrons, at Γ: the conductivity mass is 2.0, and α uses ⟨√m⟩² = 2.1. Summed over the polar modes, α is 3.94, and with a mean phonon of 64 meV the length √(ħ/2mω) is 5.3 Å. The polaron is bound by 268 meV, and its mass is 6.0. With the band's anisotropy, the coupling adds to the polaron's mass, to first order, as α = 4.76 would in a round band. By direction and band, the masses run from about 0.87 to 6.2 or more, so one mass stands for them only roughly. So heavy a carrier, with so short a length, may really be a small polaron, which this model doesn't describe. The band is no ellipsoid, and by a rough estimate its warping could change the polaron's mass by a tenth to a fifth.", "Holes, at a point near k = (0.5, 0, 0.33): by our interpolation, one of their bands is flat, or curves the other way, in some direction, so no mass is given, and the model isn't applied.", "Each band within 0.12 eV of an edge is calculated out to 0.4 Å⁻¹ from it, and interpolated smoothly between the calculated directions. The conductivity mass is from the carriers' mean squared speed in those bands, by Boltzmann's weights. Their kT is set to two fifths of the phonons' energy, so that a parabolic band's current would be carried at that energy.", "For the coupling and the range of masses, a band is taken as a parabola in each direction, which understates α and the polaron's mass where it flattens further out. Where it doesn't reach the phonons' energy, the parabola is fitted where it comes nearest to that, and is rough. In the coupling, a split-off band counts by its Boltzmann factor at 300 K, or is left out if it's over 0.04 eV away and flat in some direction. A polaron's mass is the conductivity mass times the factor that Feynman's whole solution gives for the ellipsoid that best fits its band.", "The remaining notes are on the crystal's structure and ground state.", "The crystal lies 6 meV per atom above another structure of this formula, a measured one (COD 1001022) in space group P2_1."]}, "run_times": {"this_property": ["r²SCAN DFPT Γ-point phonons, permittivity and Born charges with their ground state (22 atoms, 40 k-points, 120-point k-mesh for the field's response in a reduced basis): 9.1 min on 16 vCPUs (AMD EPYC).", "r²SCAN single point with band energies, 2 runs (22 atoms, 40 k-points): 27 s (bands at 197 k-points) and 31 s (bands at 56 k-points) on 16 vCPUs (AMD EPYC).", "r²SCAN single point with band energies, 4 runs (22 atoms, 40 k-points): from 20 s (bands at 6 k-points) to 4.2 min (bands at 197 k-points) on 4 vCPUs, summing to 5.4 min.", "Together these used 3.0 vCPU-hours."]}}